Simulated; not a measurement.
{"material": "Rh(111) on LaGaO₃(120) (orthorhombic perovskite structure)", "family": "metal films on oxides and halides", "design": {"metal": "Rh(111)", "substrate": "LaGaO3(120)"}, "interface": "Rh(111) on LaGaO₃(120) (orthorhombic perovskite structure)", "metal_structure": "fcc", "model": "A clean film on a clean face, at 0 K. It is strained to a common cell with at least six of its atoms to a layer, and never to a smaller one or a multiple of that, even where the two lattices match, so it usually meets the face at many different sites. The work of adhesion is the work to part them, or twice the metal's surface energy if that is less. The contact angle follows from it by the Young–Dupré equation.", "method": "r²SCAN+rVV10 with PAW at 450 eV, in the DFT code. The learned potential PET-MAD searched for the face's reconstruction and the film's placing, and DFT relaxed the lowest that it found, with the ceramic's lower half held and the film's outer layers rigid. There is no dipole correction. Each material's crystal and surface energy, and an insulator's band edges, were calculated once beforehand, and aren't among this design's timed runs.", "check_against_measurements": {"summary": "The work of adhesion was compared with published wetting, mostly read at second hand (Harding 1970, Ogino 1973, Li 1992, Gladkikh 2015, and others). Nearly all is of liquid drops, whose works were divided by 0.78, the median ratio of the liquids' measured tensions to the calculated surface energies. On 46 pairs, changes were 0.73 J/m² off, against 0.84 for predicting none, but changes of substrate alone were no better than predicting none, and Fe, Co and Ni on silica came out about 1 J/m² too low. So the least change is supported only for a change of metal. A single contact angle, fitted to all pairs, does better, at 0.60. Pairs that reacted in the laboratory were left out, though some are allowed here, such as Ti on MgO. The angle was not scored, and the height and the barrier are unchecked. Three pairs that were found later, on Y₂O₃ and BaTiO₃, were missed by 0.4 to 0.6 J/m², and leave those figures nearly as they are. Only 16 of the listed crystals were compared, so the rest are unchecked, as are films of Sb, Bi and compounds.", "properties": {"work of adhesion": {"bar": "missed, with an error in a change of 0.73 J/m² where at most 0.45 was allowed, and 73% of signs right where 80% were needed", "least_change_taken_as_resolved": "0.8 J/m²"}}, "failed": {"a work of adhesion's change between two substrates": "an error in a change of 0.68 J/m², against a bar of 0.45 and 0.60 for predicting no change"}}, "work_of_adhesion_J_per_m2": 1.62, "work_to_part_J_per_m2": 1.62, "work_to_part_before_sides_relax_J_per_m2": 2.46, "work_to_part_by_PET_MAD_J_per_m2": 1.14, "given_back_as_sides_relax_J_per_m2": {"film": 0.18, "ceramic": 0.66}, "contact_angle_degrees": 113, "metal_surface_energy_J_per_m2": 2.67, "ceramic_surface_energy_mean_of_both_faces_J_per_m2": 1.56, "first_layer_above_highest_ceramic_atom_angstrom": 1.87, "first_layer_to_nearest_ceramic_atom": {"Rh–O": {"least_angstrom": 2.0, "mean_angstrom": 2.63, "film_atoms": 12, "film_atoms_near_the_least": 5, "near_means_within_angstrom": 0.35}, "Rh–La": {"least_angstrom": 2.74, "mean_angstrom": 3.44, "film_atoms": 12, "film_atoms_near_the_least": 2, "near_means_within_angstrom": 0.35}, "Rh–Ga": {"least_angstrom": 2.59, "mean_angstrom": 3.25, "film_atoms": 12, "film_atoms_near_the_least": 4, "near_means_within_angstrom": 0.35}}, "in_the_top_angstrom_of_a_cell_of_the_bare_face": "2 O and 1 La", "area_angstrom2": 74.0, "film_principal_strains": [0.028, -0.0352], "angle_as_laid_between_film_shortest_in_plane_bond_and_face_shortest_repeat_degrees": 0.0, "k_mesh": [5, 2, 1], "electron_barrier_with_HSE06_edges_eV": 2.77, "ceramic_HSE06_gap_on_its_mesh_eV": 5.53, "barrier_range_over_the_middle_atoms_eV": 0.52, "barrier_definition": "The bulk's HSE06 conduction edge, lined up on the electrostatic potential at the slab's middle atoms, less the slab's r²SCAN+rVV10 Fermi level. The range is the span of those atoms' line-ups. That span is between single sites of a thin, relaxed slab, and isn't the mean's error. In 173 test designs the innermost atoms alone moved the mean by at most about 0.25 eV.", "bulk_HSE06_and_r2SCAN_edges_seconds_on_16_CPUs": 175, "crystals": ["LaGaO₃ is indexed in Pnma, with a = 5.481 Å, b = 7.755 Å, c = 5.508 Å, as DFT relaxed it. It started from the Crystallography Open Database's entry 1526869, which PET-MAD relaxed first."], "structure_relaxed_by_PET_MAD": {"cell_angstrom": [[0.0, 5.508, 0.0], [-13.428, 0.0, 0.0], [0.0, 0.0, 28.642]], "elements": ["O", "O", "La", "O", "Ga", "Ga", "O", "La", "O", "O", "O", "O", "La", "O", "Ga", "Ga", "O", "La", "O", "O", "O", "O", "La", "O", "Ga", "Ga", "O", "La", "O", "O", "O", "O", "La", "O", "Ga", "Ga", "O", "La", "O", "O", "O", "O", "La", "O", "Ga", "Ga", "O", "La", "O", "O", "O", "O", "La", "O", "Ga", "Ga", "O", "La", "O", "O", "Rh", "Rh", "Rh", "Rh", "Rh", "Rh", "Rh", "Rh", "Rh", "Rh", "Rh", "Rh", "Rh", "Rh", "Rh", "Rh", "Rh", "Rh", "Rh", "Rh", "Rh", "Rh", "Rh", "Rh", "Rh", "Rh", "Rh", "Rh", "Rh", "Rh", "Rh", "Rh", "Rh", "Rh", "Rh", "Rh", "Rh", "Rh", "Rh", "Rh", "Rh", "Rh", "Rh", "Rh", "Rh", "Rh", "Rh", "Rh"], "positions_angstrom": [[-12.5, 0.548, 5.5], [-5.732, 4.667, 5.714], [-1.047, 5.444, 6.384], [-7.574, 2.326, 6.558], [-11.152, 5.506, 6.522], [-4.421, 0.019, 6.577], [-0.87, 3.146, 6.55], [-7.69, 0.042, 6.486], [-3.196, 1.364, 6.61], [-9.814, 4.277, 6.776], [-10.318, 1.453, 7.332], [-3.433, 4.195, 7.437], [-12.398, 2.671, 7.899], [-5.589, 0.497, 8.012], [-2.248, 2.703, 7.809], [-8.956, 2.759, 7.796], [-12.283, 5.054, 8.016], [-5.59, 2.873, 7.903], [-1.051, 1.226, 8.467], [-7.623, 4.105, 8.588], [-8.114, 1.268, 8.983], [-1.228, 4.042, 9.093], [-10.095, 0.018, 9.54], [-3.394, 2.343, 9.405], [-6.724, 0.02, 9.611], [-0.018, 5.489, 9.59], [-10.064, 3.145, 9.445], [-3.258, 5.47, 9.649], [-12.252, 1.498, 10.022], [-5.337, 4.251, 10.165], [-5.86, 1.517, 10.551], [-12.377, 4.235, 10.666], [-7.922, 2.756, 10.984], [-1.143, 0.333, 11.141], [-11.194, 2.776, 11.079], [-4.483, 2.744, 11.054], [-7.75, 5.168, 11.272], [-1.058, 2.749, 11.123], [-9.958, 1.372, 11.604], [-3.134, 3.971, 11.717], [-3.572, 1.224, 12.02], [-10.073, 4.154, 12.092], [-5.652, 0.035, 12.737], [-12.239, 2.383, 12.761], [-2.198, -0.07, 12.824], [-8.919, 5.612, 12.848], [-5.565, 3.192, 12.806], [-12.33, 5.51, 12.816], [-7.831, 1.679, 13.181], [-0.946, 4.051, 13.211], [-1.217, 1.391, 13.612], [-7.847, 4.408, 14.087], [-3.349, 2.654, 14.025], [-10.197, 0.503, 14.261], [-6.735, 2.735, 14.312], [-0.045, 2.798, 14.325], [-3.433, 5.016, 14.273], [-10.046, 2.852, 14.082], [-5.404, 1.355, 14.653], [-12.078, 4.128, 14.681], [-5.58, 3.443, 16.643], [-5.588, 6.183, 16.554], [-7.813, 4.779, 16.256], [-10.041, 3.426, 16.788], [-7.836, 7.583, 16.603], [-10.037, 6.107, 16.408], [-12.296, 4.761, 16.57], [-14.561, 3.376, 16.625], [-12.298, 7.488, 16.595], [-14.537, 6.181, 16.622], [-3.317, 4.856, 16.364], [-3.337, 7.541, 16.772], [-4.053, 3.438, 18.814], [-4.067, 6.119, 18.788], [-6.303, 4.807, 18.724], [-8.513, 3.401, 18.822], [-6.294, 7.527, 18.799], [-8.534, 6.106, 18.693], [-10.775, 4.806, 18.81], [-12.999, 3.393, 18.792], [-10.754, 7.488, 18.803], [-13.002, 6.126, 18.76], [-15.254, 4.791, 18.763], [-15.236, 7.526, 18.834], [-2.526, 3.398, 20.955], [-2.526, 6.151, 20.955], [-4.764, 4.774, 20.955], [-7.002, 3.398, 20.955], [-4.764, 7.528, 20.955], [-7.002, 6.151, 20.955], [-9.24, 4.774, 20.955], [-11.478, 3.398, 20.955], [-9.24, 7.528, 20.955], [-11.478, 6.151, 20.955], [-13.716, 4.774, 20.955], [-13.716, 7.528, 20.955], [-5.51, 3.398, 23.142], [-5.51, 6.151, 23.142], [-7.748, 4.774, 23.142], [-9.986, 3.398, 23.142], [-7.748, 7.528, 23.142], [-9.986, 6.151, 23.142], [-12.224, 4.774, 23.142], [-14.462, 3.398, 23.142], [-12.224, 7.528, 23.142], [-14.462, 6.151, 23.142], [-3.272, 4.774, 23.142], [-3.272, 7.528, 23.142]]}, "structure_relaxed_by_DFT": {"cell_angstrom": [[0.0, 5.508, 0.0], [-13.428, 0.0, 0.0], [0.0, 0.0, 28.642]], "elements": ["O", "O", "La", "O", "Ga", "Ga", "O", "La", "O", "O", "O", "O", "La", "O", "Ga", "Ga", "O", "La", "O", "O", "O", "O", "La", "O", "Ga", "Ga", "O", "La", "O", "O", "O", "O", "La", "O", "Ga", "Ga", "O", "La", "O", "O", "O", "O", "La", "O", "Ga", "Ga", "O", "La", "O", "O", "O", "O", "La", "O", "Ga", "Ga", "O", "La", "O", "O", "Rh", "Rh", "Rh", "Rh", "Rh", "Rh", "Rh", "Rh", "Rh", "Rh", "Rh", "Rh", "Rh", "Rh", "Rh", "Rh", "Rh", "Rh", "Rh", "Rh", "Rh", "Rh", "Rh", "Rh", "Rh", "Rh", "Rh", "Rh", "Rh", "Rh", "Rh", "Rh", "Rh", "Rh", "Rh", "Rh", "Rh", "Rh", "Rh", "Rh", "Rh", "Rh", "Rh", "Rh", "Rh", "Rh", "Rh", "Rh"], "positions_angstrom": [[-12.5, 0.548, 5.5], [-5.732, 4.667, 5.714], [-1.047, 5.444, 6.384], [-7.574, 2.326, 6.558], [-11.152, 5.506, 6.522], [-4.421, 0.019, 6.577], [-0.87, 3.146, 6.55], [-7.69, 0.042, 6.486], [-3.196, 1.364, 6.61], [-9.814, 4.277, 6.776], [-10.318, 1.453, 7.332], [-3.433, 4.195, 7.437], [-12.398, 2.671, 7.899], [-5.589, 0.497, 8.012], [-2.248, 2.703, 7.809], [-8.956, 2.759, 7.796], [-12.283, 5.054, 8.016], [-5.59, 2.873, 7.903], [-1.051, 1.226, 8.467], [-7.623, 4.105, 8.588], [-8.114, 1.268, 8.983], [-1.228, 4.042, 9.093], [-10.095, 0.018, 9.54], [-3.394, 2.343, 9.405], [-6.724, 0.02, 9.611], [-0.018, 5.489, 9.59], [-10.064, 3.145, 9.445], [-3.258, 5.47, 9.649], [-12.252, 1.498, 10.022], [-5.337, 4.251, 10.165], [-5.855, 1.509, 10.545], [-12.382, 4.23, 10.654], [-7.898, 2.76, 10.982], [-1.129, 0.341, 11.147], [-11.186, 2.776, 11.058], [-4.478, 2.744, 11.043], [-7.75, 5.159, 11.259], [-1.052, 2.744, 11.112], [-9.96, 1.369, 11.603], [-3.134, 3.985, 11.703], [-3.558, 1.232, 12.003], [-10.08, 4.152, 12.066], [-5.642, 0.032, 12.72], [-12.259, 2.369, 12.736], [-2.196, -0.069, 12.814], [-8.916, 5.598, 12.822], [-5.579, 3.192, 12.77], [-12.322, 5.502, 12.779], [-7.826, 1.666, 13.163], [-0.954, 4.04, 13.197], [-1.22, 1.371, 13.654], [-7.855, 4.402, 14.047], [-3.347, 2.676, 13.989], [-10.199, 0.486, 14.236], [-6.75, 2.743, 14.292], [-0.053, 2.793, 14.313], [-3.451, 5.021, 14.246], [-10.053, 2.821, 14.026], [-5.406, 1.371, 14.628], [-12.074, 4.115, 14.656], [-5.59, 3.454, 16.581], [-5.588, 6.194, 16.516], [-7.812, 4.77, 16.248], [-10.044, 3.44, 16.697], [-7.837, 7.57, 16.581], [-10.044, 6.115, 16.387], [-12.303, 4.773, 16.53], [-14.558, 3.394, 16.591], [-12.304, 7.504, 16.566], [-14.533, 6.178, 16.532], [-3.325, 4.85, 16.36], [-3.338, 7.535, 16.69], [-4.06, 3.438, 18.738], [-4.066, 6.134, 18.74], [-6.3, 4.804, 18.682], [-8.527, 3.42, 18.762], [-6.294, 7.543, 18.742], [-8.529, 6.135, 18.649], [-10.774, 4.818, 18.751], [-13.003, 3.404, 18.742], [-10.764, 7.516, 18.73], [-13.006, 6.142, 18.706], [-15.251, 4.803, 18.692], [-15.246, 7.533, 18.779], [-2.526, 3.41, 20.891], [-2.526, 6.163, 20.891], [-4.764, 4.786, 20.891], [-7.002, 3.41, 20.891], [-4.764, 7.54, 20.891], [-7.002, 6.163, 20.891], [-9.24, 4.786, 20.891], [-11.478, 3.41, 20.891], [-9.24, 7.54, 20.891], [-11.478, 6.163, 20.891], [-13.716, 4.786, 20.891], [-13.716, 7.54, 20.891], [-5.51, 3.41, 23.078], [-5.51, 6.163, 23.078], [-7.748, 4.786, 23.078], [-9.986, 3.41, 23.078], [-7.748, 7.54, 23.078], [-9.986, 6.163, 23.078], [-12.224, 4.786, 23.078], [-14.462, 3.41, 23.078], [-12.224, 7.54, 23.078], [-14.462, 6.163, 23.078], [-3.272, 4.786, 23.078], [-3.272, 7.54, 23.078]]}, "run_times": ["search of a film's placings with PET-MAD (108 atoms): 144 s on 16 vCPUs (AMD EPYC).", "r²SCAN+rVV10 relaxation of a slab, 5 runs (48 to 108 atoms): 53 to 284 s each on 16 vCPUs (AMD EPYC).", "r²SCAN+rVV10 levels of a slab (108 atoms): 136 s on 16 vCPUs (Intel Xeon)."]}